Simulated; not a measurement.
{"formula": "Zr2AuIn", "space_group": "P4/mmm", "property": "Bader charges", "method": {"name": "r²SCAN, with Bader's analysis of the density", "program": "our DFT code", "known_error": "In our tests on over 100 crystals, our DFT code's and VASP's mean charges of an element differed by 0.01 e in the median, and by about 0.3 e at most, in perchlorates, where our DFT code's match a calculation with all the electrons."}, "notes": ["A Bader charge is not an oxidation state: in a salt it's usually smaller, and in an alloy it also counts how the atoms share the space.", "Our own script averages the atoms' charges, and gives any maximum of the density on a bond between two like atoms of a non-metal or metalloid to those atoms.", "Electrons between the atoms, as in an electride, count as an atom's unless the density has a maximum there.", "The values leave out spin–orbit coupling."], "values": {"mean_charges_e": {"Zr": 1.16, "Au": -1.43, "In": -0.89}, "mean_basin_volumes_Å3": {"Zr": 16.6, "Au": 24.3, "In": 25.4}}, "structure": {"cell": {"a": 3.138, "c": 8.406}, "sites": [["Zr", "2g", 0, 0, 0.2357], ["Au", "1c", 0.5, 0.5, 0], ["In", "1d", 0.5, 0.5, 0.5]], "relaxed_in": "r²SCAN", "starting_structure": "a calculated one from the Alexandria database"}, "ground_state": {"method": "r²SCAN", "program": "our DFT code", "energy_above_hull_meV_per_atom": 23, "magnetic_order": "none"}, "run_times": {"this_property": ["Our DFT code, r²SCAN single point with Bader charges (4 atoms, 2,560 k-points): 16 s on 4 vCPUs (AMD EPYC)."]}}